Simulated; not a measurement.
{"material": "amorphous Ge₄₀As₁₀Te₄₃S₇", "nominal_atomic_percent": {"As": 10.0, "Ge": 40.0, "S": 7.0, "Te": 43.0}, "how_its_cells_were_made": "A learned potential (a NEP) cooled 6 melts of about 100 atoms (starting temperature 1200 K) at 0.7 K/ps, under 0.3 GPa, and another, PET-MAD, annealed them. VASP, in r²SCAN+rVV10 without spin, then relaxed each glass's atoms and volume at 0 K. The melts were cooled under a load, which was chosen to bring six trial glasses near their measured densities. So fast a quench leaves more disorder than a real glass has, and the composition may really crystallise or unmix.", "cell": "Number 3 of 6. One cell's values scatter about the glass's.", "atoms_in_the_cell": {"As": 10, "Ge": 40, "S": 7, "Te": 43}, "structure": {"method": "A learned potential's quench, last relaxed in r²SCAN+rVV10 by our DFT code.", "cubic_cell_side_angstrom": 14.464, "positions_angstrom": {"As": [[3.54, 2.03, 11.65], [4.91, 8.38, 14.26], [10.54, 5.01, 1.52], [5.22, 4.39, 2.72], [12.01, 10.73, 8.38], [10.07, 10.67, 12.12], [11.8, 4.96, 12.1], [11.55, 14.17, 10.8], [8.04, 13.38, 3.54], [9.31, 14.01, 7.49]], "Ge": [[13.78, 0.26, 9.95], [12.64, 10.43, 0.7], [10.73, 10.63, 2.4], [13.26, 2.46, 0.01], [9.92, 5.14, 5.27], [10.23, 9.82, 9.81], [4.19, 7.05, 12.3], [1.01, 1.23, 2.75], [13.56, 4.04, 3.64], [12.14, 12.0, 11.88], [0.93, 8.17, 7.92], [1.53, 7.95, 1.39], [7.89, 12.78, 9.18], [8.39, 4.32, 9.46], [3.22, 9.73, 5.34], [12.91, 9.53, 4.49], [6.5, 2.31, 3.07], [9.51, 8.51, 3.05], [0.49, 6.16, 6.29], [11.98, 6.05, 14.33], [6.46, 2.02, 13.99], [11.35, 13.13, 8.57], [5.51, 13.45, 9.51], [11.06, 6.55, 3.47], [1.12, 13.51, 8.66], [6.1, 11.93, 4.0], [11.58, 4.76, 7.22], [3.0, 6.21, 5.82], [5.43, 4.23, 0.26], [4.33, 14.15, 11.64], [8.43, 6.21, 1.13], [4.93, 4.94, 9.12], [5.41, 2.73, 10.23], [10.22, 7.37, 9.52], [9.38, 12.5, 5.47], [1.99, 2.48, 9.72], [8.72, 10.22, 6.17], [3.76, 10.51, 11.21], [2.31, 12.6, 1.58], [3.91, 0.83, 4.91]], "S": [[5.0, 0.65, 2.81], [2.89, 9.37, 0.1], [3.28, 8.07, 7.2], [8.82, 8.36, 0.78], [2.08, 1.09, 7.99], [7.01, 5.63, 13.94], [13.04, 12.3, 13.92]], "Te": [[0.61, 1.13, 13.12], [8.38, 2.05, 1.28], [5.95, 10.19, 12.67], [13.94, 3.73, 6.53], [0.49, 10.22, 6.18], [1.81, 13.63, 4.14], [2.54, 1.07, 0.64], [6.01, 6.98, 10.37], [10.52, 2.92, 8.76], [4.5, 11.07, 2.16], [4.23, 11.25, 8.73], [3.41, 7.63, 3.53], [0.34, 10.35, 2.23], [5.12, 13.1, 6.04], [10.73, 8.61, 6.07], [7.19, 5.96, 3.41], [7.58, 2.33, 11.64], [5.61, 14.01, 13.91], [12.96, 0.99, 2.17], [13.78, 10.72, 10.28], [12.6, 6.59, 8.92], [13.23, 14.38, 7.22], [6.59, 9.51, 4.88], [11.03, 2.64, 13.1], [14.19, 4.83, 0.64], [2.23, 8.39, 11.17], [8.97, 12.24, 1.35], [12.76, 8.43, 13.45], [5.26, 4.87, 6.5], [5.74, 1.22, 8.17], [2.35, 12.52, 12.13], [8.53, 12.79, 11.72], [13.94, 6.8, 3.88], [9.4, 5.95, 11.61], [10.3, 2.56, 4.48], [7.73, 2.14, 5.39], [11.77, 12.21, 4.33], [2.33, 5.07, 9.34], [8.41, 6.57, 7.82], [7.83, 10.18, 8.73], [13.95, 2.8, 10.33], [3.19, 5.01, 13.61], [1.76, 3.5, 3.7]]}}, "density": {"method": "The volume that VASP's r²SCAN+rVV10 gave after the learned potential's quench.", "known_error": "It was about 4% under the measured density in 32 chalcogenide glasses and films.", "g_per_cm3": 5.14}, "thermal_conductivity": {"method": "Calculated by the harmonic theory of Allen and Feldman, in r²SCAN+rVV10 without spin, by our plane-wave PAW DFT code. That relaxed the cell's atoms again at its volume, to 0.003 eV/Å, and found its force constants by perturbation theory, at 300 eV and Γ. They were interpolated to 4×4×4 wavevectors, with the long-ranged forces of the Born charges. A mode's diffusivity sums its couplings to the others by the heat flux, and we gave that sum's delta function a Gaussian's standard deviation of 0.37 meV, which is four spacings of the lower half of the modes. The modes have Bose–Einstein statistics, and the structure is frozen at every temperature. Anharmonicity, the long free paths of sound waves, any electrons' heat and a film's interfaces are left out.", "known_error": "It usually reads low, and it failed its check on changes. For about 35 chalcogenide glasses and films at room temperature, it gave a median of about 0.75 of the measured value, and 0.6 to 1.15 for eight in ten. Most bulk selenides read about 0.7, as did Ge₂Sb₂Te₅, the best-measured film, while one laboratory's films and two Te-rich glasses mostly read high. It followed the changes among bulk Ge–Ga–Se glasses, but among like tellurides it did worse than assuming none. Other temperatures are unchecked, and many such glasses soften or crystallise below 600 K.", "at_300_k_w_per_m_k": 0.145, "along_x_y_and_z_at_300_k_w_per_m_k": [0.148, 0.141, 0.147], "by_temperature_w_per_m_k": {"100 K": 0.134, "150 K": 0.141, "200 K": 0.143, "250 K": 0.145, "300 K": 0.145, "400 K": 0.146, "500 K": 0.146, "600 K": 0.147}}, "dielectric_response": {"method": "Perturbation theory in r²SCAN+rVV10 by our DFT code, on one shifted k-point, with the ions' part from the harmonic modes at Γ. One soft mode can dominate that part in a cell.", "known_error": "These weren't checked against measurements, and defect levels in a quenched cell's gap can inflate them. In 99 chalcogenide cells the electronic constant was a median 6% above that of a method in VASP, and the static one 9%. In this cell, the program warned that the k-points may be too few for this response.", "electronic_dielectric_constant": 14.7, "static_dielectric_constant": 21.8, "mean_born_charges_e": {"As": 0.02, "Ge": 1.82, "S": -2.32, "Te": -1.32}}, "run_times": ["r²SCAN+rVV10 relaxation, perturbation theory with a field and Allen–Feldman sums in our DFT code (100 atoms): 1,055 s on 16 vCPUs (AMD EPYC)."]}